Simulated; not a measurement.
{"formula": "KYMgBr6", "space_group": "P-31c", "property": "effective masses", "method": {"name": "r²SCAN+rVV10 without spin–orbit coupling or phonons, as the bare bands' conductivity masses, averaged over each edge's carriers at 300 K", "program": "The DFT code and BoltzTraP2 26.3.1", "known_error": "We have no test on bands as narrow as its holes', whose masses depend strongly on the functional, and whose real carriers often hop as small polarons, while in our tests the electrons' masses of 12 semiconductors were 8% off HSE06's."}, "notes": ["A carrier's mass is the harmonic mean over directions.", "The distance to the next band is the least at one k-point, among the states within 0.1 eV of the edge.", "The remaining notes are on the crystal's structure and ground state.", "The gap of a halide in r²SCAN+rVV10 is typically 25 to 35% too narrow, by our tests."], "caution": "Some of these results are doubtful; see the notes after them.", "structure": {"cell": {"a": 7.066, "c": 13.837}, "sites": [["K", "2b", 0, 0, 0], ["Y", "2c", "1/3", "2/3", 0.25], ["Mg", "2d", "2/3", "1/3", 0.25], ["Br", "12i", 0.0123, 0.3757, 0.6363]], "relaxed_in": "r²SCAN+rVV10", "starting_structure": "a calculated one from the Alexandria database"}, "values": {"electron_mass_mₑ": 2.9, "electron_masses_by_direction_mₑ": {"in the ab plane": 2.2, "along c": 8.7}, "electron_density_of_states_mass_mₑ": 2.9, "effective_density_of_conduction_states_at_300_K_per_cm3": 1.2e+20, "conduction_bottom_at": "Γ", "distance_to_the_next_conduction_band_eV": 0.0, "hole_mass_mₑ": 4.4, "hole_masses_by_direction_mₑ": {"in the ab plane": 8.8, "along c": 2.2}, "hole_density_of_states_mass_mₑ": 9.4, "effective_density_of_valence_states_at_300_K_per_cm3": 7.3e+20, "valence_top_at": "M", "distance_to_the_next_valence_band_eV": 0.0}, "ground_state": {"method": "r²SCAN+rVV10", "program": "dft", "energy_above_hull_meV_per_atom": 21, "magnetic_order": "none"}, "notes_on_the_results": {"notes": ["With spin–orbit coupling the valence top is at Γ, so the holes' masses may differ from these."]}, "run_times": {"this_property": ["r²SCAN+rVV10 single point with band energies, 5 runs (18 atoms, 32 k-points): from 9 s (bands at 17 k-points) to 64 s (bands at 320 k-points) on 16 vCPUs (Intel Xeon), summing to 3.0 min.", "BoltzTraP2, band interpolation and Boltzmann transport (18 atoms, 16 bands, 332 irreducible k-points): 4 s on 4 vCPUs (AMD EPYC).", "Together these used 49 vCPU-minutes."]}}